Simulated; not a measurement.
{"formula": "SrCo3(P2O7)2", "space_group": "P2_1/c", "property": "orbital make-up of the electronic states", "method": {"name": "r²SCAN+U (U = 2.3 eV on Co), with Löwdin's projections of the states", "program": "our DFT code", "known_error": "In our tests on eleven compounds of Cr to Ni, VASP's U, which acts on other orbitals than our DFT code's, gave the d states 1 to 9 points more of the valence edge, in one made the lowest empty state another band's, and moved the d states' centre up by up to 0.4 eV and the anion's p down by up to 0.6 in the five where those were compared, while another choice of orbitals often changes a share by 10 to 60% of itself."}, "notes": ["Our DFT code projects the states on free atoms' orbitals, made orthogonal by Löwdin's method, and our own script averages over energy, so counts and shares are approximate.", "A shell's centre is the mean energy of the middle 80% of its filled states, over all its element's atoms, and its marks are the means around their 10% and 90% points. Its count includes its share of the bonds, so a formally empty shell has one too.", "What a shell has below the lowest energy that is counted, as in the 2s bands of N, O and F, is left out, so its count can be short.", "Energies are from the valence-band top, and states are counted down to −12 eV. A shell may have gaps between its marks, so its centre is a mean and needn't be a level. Weight in a distant band can pull a mark far out, and the centre too.", "The U lowers the filled states of the shell that it acts on and raises the empty ones, so these figures depend on its size.", "The shares of the highest filled and the lowest empty state are means over any states that are degenerate with them. Those within 0.3 eV can differ, since a flatter band nearby can outweigh that state.", "The rest of the states lies in shells that aren't named, such as most elements' outer s, or in no orbital, as between the atoms. Most metals' empty p shells aren't projected on, so their neighbours' counts and shares take in part of that weight.", "The empty d shell of Sr is projected on for the shares, and not for the counts.", "The d shell of Sr is wide enough to take in part of the neighbours' states, so its weight in the filled states can be too high.", "The remaining notes are on the crystal's structure and ground state.", "In our tests on oxides, the gap in r²SCAN with a U missed measured ones by 0.5 eV on average, and was about as often too wide as too narrow.", "r²SCAN+U can choose the wrong magnetic order, or give one to a crystal that really has none."], "caution": "The crystal's structure or ground state is in some doubt; see the notes after the results.", "structure": {"cell": {"a": 7.483, "b": 7.739, "c": 9.539, "beta": 112.11}, "sites": [["Sr", "2a", 0, 0, 0], ["Co", "2b", 0.5, 0, 0], ["Co", "4e", 0.3137, 0.1257, 0.4731], ["P", "4e", 0.1037, 0.0571, 0.7022], ["P", "4e", 0.3889, 0.704, 0.1941], ["O", "4e", 0.098, 0.5164, 0.8051], ["O", "4e", 0.122, 0.1784, 0.5843], ["O", "4e", 0.1832, 0.629, 0.179], ["O", "4e", 0.2295, 0.1161, 0.8642], ["O", "4e", 0.3438, 0.6242, 0.6125], ["O", "4e", 0.4735, 0.5776, 0.1134], ["O", "4e", 0.5003, 0.711, 0.3646]], "relaxed_in": "r²SCAN+U (U = 2.3 eV on Co)", "starting_structure": "a measured one from the Crystallography Open Database"}, "values": {"filled_shells": {"Co 3d": {"electrons_per_atom": 7.2, "centre_eV": -2.33, "lower_mark_eV": -5.2, "upper_mark_eV": -0.3}, "P 3p": {"electrons_per_atom": 1.1, "centre_eV": -6.09, "lower_mark_eV": -9.6, "upper_mark_eV": -2.9}, "O 2p": {"electrons_per_atom": 5.1, "centre_eV": -3.75, "lower_mark_eV": -7.4, "upper_mark_eV": -1.2}}, "shares_within_0.3_eV_of_the_valence_band_top_percent": {"Co 3d": 72, "O 2p": 27, "the rest": 1}, "shares_within_0.3_eV_of_the_conduction_band_bottom_percent": {"Co 3d": 95, "O 2p": 3, "the rest": 1}, "shares_of_the_highest_filled_state_percent": {"Co 3d": 67, "O 2p": 32, "the rest": 1}, "shares_of_the_lowest_empty_state_percent": {"Co 3d": 97, "O 2p": 2, "the rest": 1}}, "ground_state": {"method": "r²SCAN+U", "program": "our DFT code", "energy_above_hull_meV_per_atom": 0, "magnetic_order": "antiferromagnetic"}, "notes_on_the_results": {"notes": ["The remaining notes are on the crystal's structure and ground state.", "The electrons with a U may settle in several states, and this is the lowest that a search found in this cell."]}, "run_times": {"this_property": ["Our DFT code, r²SCAN+U single point with density of states, 2 runs (44 atoms, 48 k-points, 392-point k-mesh for the density of states, spin-polarised): 6.3 to 7.1 min each on 16 vCPUs (AMD EPYC).", "Of these, the runs added for the analysis of the shells (methods run: r²SCAN+U) used 1.7 vCPU-hours.", "Of these, the runs added for the analysis of the band edges (methods run: r²SCAN+U) used 1.9 vCPU-hours.", "A calculation may also rest on runs that weren't added for it."]}}